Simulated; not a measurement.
{"material": "amorphous SiO₂/largely crystalline HfO₂ with an oxide layer of 50% Al and 50% Tm", "family": "dipole layers between amorphous silica and largely crystalline hafnia", "design": {"dopant": "Tm", "codopant": "Al", "share": 50}, "added_cations_1e14_per_cm2": {"Al": 3.63, "Tm": 3.63}, "method": "Learned potentials made this structure. NEP89 quenched the two films, and PET-MAD relaxed them, and then, with every mass set to 25 u, melted the middle of the stack at 5000 K, held it at 3200 K for 4.5 ps, cooled it to 1400 K in 9 ps and then to 100 K, and relaxed it. r²SCAN in our DFT code at 500 eV (PAW, Γ point, dipole correction) then relaxed it for up to 12 steps, towards 0.12 eV/Å. Atoms tagged 0 stayed where the potentials put them, and those tagged 2 moved as one body. The undoped stacks' and crystalline oxides' values were calculated beforehand in our DFT code, with the same PAW files. A threshold shift is the vacuum step of a blank, which is the same stack with a layer of HfO₂, less this stack's. The learned potential is poor for open 4f shells, so it melted Lu in place of Tm, and only the DFT relaxation tells the two apart. There Tm is trivalent, with its 4f electrons held in the core, so their levels are left out of the gap.", "check_against_measurements": "This method missed its check: for six elements, differences between mean shifts were 0.32 V off, where 0.25 was allowed and predicting no change gives 0.44. That supports a large change's direction, and not its size. The other quantities are unchecked. Measured with Al alone, in other stacks: +40 mV for each 10¹⁴/cm² (Suarez-Segovia et al., IEEE Electron Device Letters), and +0.12 V for 0.56 nm of its oxide (Zheng et al., IEEE Transactions on Electron Devices, 2022). No measured shift was compared for Tm.", "limits": "There is no silicon channel, gate metal or fixed charge, and the layer was put at the interface by hand. The potentials have no explicit long-range electrostatics. PET-MAD's energies favour large dipoles more than r²SCAN's do, so it probably exaggerates differences between layers. The slab's free faces can set its gap. The melt's height is fixed by an assumed volume for each oxide, which the added thickness mostly repeats.", "note": "This is one small glass. Its step scatters from glass to glass by 0.6 to 1.2 V, depending on the layer, so only the mean of many is a prediction. A state's shares are as our DFT code divides it among the atoms, and another division would give other shares.", "caution": "Some of these results are doubtful; see the notes after them.", "zero_of_the_shifts": "The blank only adds HfO₂ to HfO₂, which should shift nothing, yet its vacuum step lies 0.26 ± 0.05 V from that of the stack with no layer, for an unknown cause. So the zero of these shifts is unsure by about that much, and those from the blank were mostly more negative than the measured ones. This layer's mean shift is negative from the blank and positive from the stack with no layer, so the calculation doesn't show which way it moves a threshold.", "threshold_shift_of_all_cells_V": {"mean": -0.088, "standard_error": 0.086, "cells": 127, "mean_from_the_stack_with_no_layer": 0.173}, "r2SCAN": {"vacuum_step_hafnia_less_silica_eV": -1.709, "slab_gap_eV": 3.749, "highest_filled_state_shares": {"O": 0.95, "Si": 0.01, "Hf": 0.02, "Al": 0.01, "Tm": 0.0}, "lowest_empty_state_shares": {"O": 0.4, "Si": 0.0, "Hf": 0.6, "Al": 0.0, "Tm": 0.0}, "threshold_shift_V": 0.975, "largest_force_left_eV_per_angstrom": 1.155, "dopants": {"Al": {"effective_coordination_number": 4.31, "oxygen_bond_angstrom": 1.802, "share_of_its_oxygens_on_Si": 0.12, "share_of_its_oxygens_on_Hf": 0.75}, "Tm": {"effective_coordination_number": 4.83, "oxygen_bond_angstrom": 2.201, "share_of_its_oxygens_on_Si": 0.37, "share_of_its_oxygens_on_Hf": 0.63}}, "Si_O_Si_bridges": 44, "oxygens_on_one_Si": 8, "O_O_bonds": 0}, "structure_from_the_learned_potentials": {"cell_angstrom": [10.5, 10.5, 29.0], "elements": "O O Si O O O O O O O Si O O O Si Si O O Si Si O O Si Si O O Si O Si Si O Si Si Si Si Si O Si Si O Si O Si O O O O O Si O O O O O O Si O O O O O O O Si O O Si O O O O O O Hf Hf Hf O O O Hf O O O O O Hf O O O Hf Hf Hf O O O Hf O O O O O Hf O O O O O O O Hf O O O O Hf O Hf O O Hf Hf O O O Hf O O O O O Hf O Hf Hf Hf Hf O Hf O O O Hf O Hf O O O O Al Tm Al O Tm O O Al O O Tm Al O O Tm O", "tags": "10100010110100101111011010000011100011111111101011110000100000100001011122112221211122111112122221211212212122121111121221112222222111121112222111111111111111111111", "positions_angstrom": [[8.426, 8.799, 10.082], [10.096, 2.97, 6.164], [1.046, 9.806, 11.36], [10.276, 7.886, 8.287], [8.275, 9.634, 7.643], [0.673, 5.413, 7.405], [8.291, 4.649, 10.542], [6.567, 9.819, 5.498], [1.076, 6.276, 9.837], [0.795, 0.764, 12.063], [7.968, 6.648, 6.512], [6.214, 6.239, 13.448], [10.433, 0.871, 7.708], [6.603, 4.826, 8.504], [6.332, 7.203, 12.181], [10.237, 1.318, 6.153], [6.454, 9.865, 16.092], [9.03, 2.121, 13.024], [7.865, 1.534, 11.89], [2.178, 5.461, 10.713], [8.426, 7.992, 5.657], [3.816, 2.284, 11.234], [5.12, 3.011, 11.966], [3.906, 7.888, 8.062], [3.33, 6.555, 11.117], [9.047, 0.356, 5.529], [1.273, 0.52, 8.539], [5.052, 3.951, 6.683], [8.095, 9.594, 6.03], [8.754, 8.41, 8.595], [5.72, 4.017, 10.842], [3.713, 8.126, 11.092], [3.176, 2.71, 9.796], [2.573, 0.771, 5.999], [4.541, 2.48, 7.134], [5.128, 10.182, 6.164], [9.933, 9.08, 17.793], [0.171, 2.204, 12.48], [8.676, 9.02, 11.648], [7.774, 7.967, 12.456], [6.751, 5.016, 10.123], [5.057, 8.249, 12.014], [5.829, 0.865, 16.247], [2.78, 4.279, 9.759], [1.658, 4.849, 12.062], [2.347, 10.496, 7.435], [6.374, 1.975, 12.245], [4.578, 6.407, 7.914], [9.222, 3.392, 10.119], [10.478, 3.122, 11.139], [6.452, 6.49, 10.712], [8.313, 2.051, 10.412], [7.896, 7.128, 8.082], [5.435, 1.147, 6.846], [3.135, 2.264, 6.338], [9.962, 4.317, 7.126], [8.084, 10.465, 12.037], [4.354, 2.448, 8.74], [2.32, 7.533, 7.824], [6.473, 6.124, 6.155], [8.878, 5.3, 6.402], [1.109, 0.936, 5.318], [4.044, 8.53, 9.55], [0.96, 6.769, 8.299], [9.624, 3.639, 8.572], [4.681, 8.892, 7.049], [5.628, 5.337, 7.306], [1.902, 1.812, 9.32], [3.78, 10.468, 5.24], [10.281, 8.916, 11.886], [4.579, 3.724, 13.271], [0.936, 9.984, 9.738], [5.726, 5.728, 21.75], [6.981, 2.226, 23.331], [8.551, 4.145, 18.189], [5.799, 2.117, 19.486], [8.45, 5.73, 21.936], [5.727, 2.227, 21.749], [5.689, 0.478, 23.706], [0.595, 10.077, 16.305], [5.688, 7.483, 23.706], [9.374, 2.302, 18.267], [10.024, 4.1, 20.061], [1.7, 6.347, 14.446], [0.434, 3.979, 23.698], [9.566, 7.479, 22.224], [4.02, 7.704, 15.848], [9.854, 7.557, 20.025], [4.491, 4.004, 20.163], [0.549, 5.632, 15.994], [5.773, 9.334, 19.663], [6.983, 9.225, 23.331], [9.356, 0.607, 16.062], [3.202, 2.23, 21.945], [5.73, 9.224, 21.748], [9.564, 3.979, 22.223], [0.435, 0.478, 23.698], [10.023, 5.702, 17.949], [8.451, 9.228, 21.937], [2.277, 5.382, 18.859], [7.628, 6.031, 18.82], [4.314, 7.482, 22.236], [1.543, 1.366, 16.476], [8.131, 7.477, 23.754], [2.876, 3.979, 23.758], [4.834, 7.384, 20.113], [5.688, 3.981, 23.706], [2.117, 4.164, 15.808], [8.129, 3.979, 23.75], [1.726, 9.228, 23.331], [7.017, 3.742, 19.46], [0.434, 7.479, 23.698], [4.723, 8.726, 18.043], [1.704, 7.077, 16.877], [5.839, 5.576, 19.639], [1.98, 2.843, 18.694], [0.368, 2.156, 19.657], [0.477, 5.723, 21.742], [7.617, 4.164, 16.423], [1.728, 5.726, 23.33], [6.983, 5.729, 23.331], [7.438, 8.797, 18.686], [4.408, 0.465, 19.836], [6.379, 1.78, 15.062], [9.564, 0.48, 22.225], [3.199, 9.231, 21.945], [2.875, 0.479, 23.76], [3.2, 5.73, 21.944], [0.474, 2.227, 21.743], [8.13, 0.477, 23.753], [4.315, 0.48, 22.237], [9.745, 0.363, 20.035], [8.554, 7.426, 17.703], [0.713, 9.297, 19.535], [3.282, 7.223, 18.175], [4.316, 3.981, 22.234], [1.942, 7.683, 19.686], [2.993, 1.023, 18.088], [9.263, 6.662, 15.74], [0.476, 9.224, 21.743], [8.447, 2.228, 21.937], [1.728, 2.228, 23.33], [2.874, 7.479, 23.759], [0.593, 5.957, 19.699], [10.095, 3.715, 15.85], [4.356, 2.62, 18.122], [1.97, 9.627, 17.794], [1.703, 0.581, 19.745], [3.407, 4.04, 18.652], [8.367, 0.276, 18.246], [2.38, 7.741, 15.271], [6.648, 1.478, 17.598], [7.346, 5.875, 15.145], [1.441, 9.141, 14.874], [4.566, 5.564, 18.088], [5.486, 8.476, 16.443], [1.049, 2.719, 13.755], [2.479, 9.075, 11.653], [8.351, 2.306, 15.316], [1.08, 2.788, 15.576], [4.267, 0.597, 16.562], [6.957, 0.514, 19.91], [2.736, 4.54, 13.745], [6.814, 7.28, 16.534]]}, "structure_after_r2SCAN": {"cell_angstrom": [10.5, 10.5, 29.0], "elements": "O O Si O O O O O O O Si O O O Si Si O O Si Si O O Si Si O O Si O Si Si O Si Si Si Si Si O Si Si O Si O Si O O O O O Si O O O O O O Si O O O O O O O Si O O Si O O O O O O Hf Hf Hf O O O Hf O O O O O Hf O O O Hf Hf Hf O O O Hf O O O O O Hf O O O O O O O Hf O O O O Hf O Hf O O Hf Hf O O O Hf O O O O O Hf O Hf Hf Hf Hf O Hf O O O Hf O Hf O O O O Al Tm Al O Tm O O Al O O Tm Al O O Tm O", "tags": "10100010110100101111011010000011100011111111101011110000100000100001011122112221211122111112122221211212212122121111121221112222222111121112222111111111111111111111", "positions_angstrom": [[8.337, 8.827, 10.037], [10.096, 2.97, 6.164], [0.908, 9.816, 11.297], [10.276, 7.886, 8.287], [8.275, 9.634, 7.643], [0.673, 5.413, 7.405], [8.234, 4.75, 10.538], [6.567, 9.819, 5.498], [1.053, 6.224, 9.841], [0.793, 0.806, 11.946], [7.968, 6.648, 6.512], [5.758, 6.166, 13.065], [10.433, 0.871, 7.708], [6.603, 4.826, 8.504], [6.149, 7.306, 12.014], [10.237, 1.318, 6.153], [4.798, 9.042, 15.479], [8.909, 1.898, 12.859], [7.699, 1.57, 11.768], [2.21, 5.466, 10.718], [8.426, 7.992, 5.657], [3.83, 2.357, 11.28], [5.026, 3.176, 12.076], [3.906, 7.888, 8.062], [3.298, 6.641, 11.0], [9.047, 0.356, 5.529], [1.273, 0.52, 8.539], [5.052, 3.951, 6.683], [8.095, 9.594, 6.03], [8.754, 8.41, 8.595], [5.691, 4.125, 10.943], [3.604, 8.222, 11.016], [3.184, 2.724, 9.808], [2.573, 0.771, 5.999], [4.541, 2.48, 7.134], [5.128, 10.182, 6.164], [8.446, 8.372, 17.489], [-0.014, 2.132, 12.37], [8.452, 9.076, 11.6], [7.603, 7.988, 12.397], [6.688, 5.111, 10.115], [4.958, 8.438, 11.877], [4.297, 0.027, 15.906], [2.78, 4.282, 9.739], [1.832, 4.788, 12.1], [2.347, 10.496, 7.435], [6.384, 2.223, 12.528], [4.578, 6.407, 7.914], [9.11, 3.469, 10.083], [10.341, 3.153, 11.115], [6.346, 6.625, 10.526], [8.102, 2.171, 10.326], [7.896, 7.128, 8.082], [5.435, 1.147, 6.846], [3.135, 2.264, 6.338], [9.962, 4.317, 7.126], [7.649, 10.478, 11.853], [4.354, 2.448, 8.74], [2.32, 7.533, 7.824], [6.473, 6.124, 6.155], [8.878, 5.3, 6.402], [1.109, 0.936, 5.318], [3.954, 8.652, 9.49], [0.96, 6.769, 8.299], [9.624, 3.639, 8.572], [4.681, 8.892, 7.049], [5.628, 5.337, 7.306], [1.933, 1.773, 9.37], [3.78, 10.468, 5.24], [10.054, 9.107, 11.872], [4.408, 3.825, 13.426], [0.847, 9.964, 9.683], [4.19, 4.99, 21.436], [5.445, 1.488, 23.017], [7.095, 3.398, 18.03], [4.255, 1.348, 19.211], [6.914, 4.993, 21.622], [4.191, 1.489, 21.435], [4.153, -0.26, 23.392], [-0.851, 9.366, 15.998], [4.152, 6.745, 23.391], [7.894, 1.545, 18.002], [8.53, 3.351, 19.78], [0.284, 5.49, 14.316], [-1.102, 3.241, 23.384], [8.03, 6.741, 21.91], [2.692, 6.707, 15.22], [8.321, 6.823, 19.695], [2.948, 3.262, 19.804], [-0.892, 4.917, 15.822], [4.268, 8.639, 19.298], [5.448, 8.487, 23.017], [7.902, -0.105, 15.765], [1.666, 1.492, 21.631], [4.194, 8.486, 21.434], [8.028, 3.241, 21.909], [-1.101, -0.26, 23.384], [8.571, 4.943, 17.73], [6.915, 8.49, 21.623], [0.84, 4.661, 18.694], [6.14, 5.254, 18.597], [2.778, 6.744, 21.922], [0.163, 0.626, 16.099], [6.595, 6.739, 23.44], [1.34, 3.241, 23.444], [3.285, 6.658, 19.766], [4.152, 3.243, 23.392], [1.156, 3.55, 16.186], [6.593, 3.241, 23.436], [0.19, 8.49, 23.017], [5.468, 2.946, 19.133], [-1.102, 6.741, 23.384], [3.234, 7.955, 17.598], [0.327, 6.392, 16.654], [4.293, 4.779, 19.327], [0.479, 2.086, 18.332], [-1.093, 1.415, 19.351], [-1.059, 4.985, 21.428], [6.475, 3.363, 16.157], [0.192, 4.989, 23.016], [5.447, 4.991, 23.017], [5.942, 8.077, 18.382], [2.872, -0.297, 19.527], [5.067, 1.111, 15.008], [8.029, -0.258, 21.911], [1.663, 8.493, 21.631], [1.339, -0.258, 23.446], [1.664, 4.992, 21.63], [-1.062, 1.489, 21.429], [6.595, -0.26, 23.439], [2.779, -0.258, 21.922], [8.256, -0.383, 19.746], [7.073, 6.674, 17.51], [-0.792, 8.583, 19.233], [1.8, 6.501, 18.035], [2.78, 3.243, 21.92], [0.42, 6.969, 19.462], [1.551, 0.273, 17.747], [7.901, 5.937, 15.569], [-1.06, 8.486, 21.429], [6.911, 1.49, 21.623], [0.192, 1.49, 23.016], [1.338, 6.741, 23.444], [-0.871, 5.235, 19.429], [9.068, 2.98, 15.457], [2.892, 1.873, 17.773], [0.482, 8.897, 17.503], [0.216, -0.162, 19.441], [1.866, 3.337, 18.022], [6.89, -0.456, 17.976], [0.95, 6.962, 15.019], [4.908, 0.286, 17.45], [6.058, 5.156, 14.814], [-0.023, 8.33, 14.631], [3.11, 4.852, 17.726], [4.018, 7.605, 16.012], [0.745, 2.587, 13.74], [2.309, 9.058, 11.613], [7.107, 1.634, 14.927], [0.181, 2.257, 15.482], [2.697, -0.088, 16.137], [5.463, -0.226, 19.741], [2.223, 4.207, 14.022], [5.384, 6.49, 16.294]]}, "notes_on_the_results": {"known_limit": "Where our DFT code holds a lanthanide's 4f shell in the core, it uses pslibrary's PAW files with an added f projector. That projector was set by agreement with VASP, so a repeat in VASP isn't wholly independent. "}, "run_times": ["melt and quench of 2 cells with the learned potential PET-MAD, 64 runs (164 atoms): 3,037 to 5,929 s each on 4 vCPUs (AMD EPYC, Intel Xeon).", "r²SCAN relaxation in our DFT code, 127 runs (164 atoms): 94 to 840 s each on 16 vCPUs (AMD EPYC, Intel Xeon).", "HSE06 single point in our DFT code, 4 runs (164 atoms): 530 to 1,198 s each on 16 vCPUs (AMD EPYC, Intel Xeon)."]}